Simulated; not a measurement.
{"formula": "MgCd4O5", "space_group": "I4/mmm", "property": "orbital make-up of the electronic states", "method": {"name": "r²SCAN, with Löwdin's projections of the states", "program": "our DFT code", "known_error": "In our tests on 61 crystals, our DFT code and VASP agreed within 0.05 eV on a centre and 1 point on a share nine times in ten, but another choice of orbitals often changes a share by 10 to 60% of itself, and typically moves a centre by 0.1 eV, or by 0.3 for an early metal's d and 0.7 for a metal's p."}, "notes": ["Our DFT code projects the states on free atoms' orbitals, made orthogonal by Löwdin's method, and our own script averages over energy, so counts and shares are approximate.", "A shell's centre is the mean energy of the middle 80% of its filled states, over all its element's atoms, and its marks are the means around their 10% and 90% points. Its count includes its share of the bonds, so a formally empty shell has one too.", "What a shell has below the lowest energy that is counted, as in the 2s bands of N, O and F, is left out, so its count can be short.", "In our tests against measurement (in arXiv:1505.05245 and arXiv:2007.11150), r²SCAN put the d states of Zn and Cd 1.6 to 3.2 eV too high.", "Energies are from the valence-band top, and states are counted down to −12 eV, or −17 for Cd 4d. A shell may have gaps between its marks, so its centre is a mean and needn't be a level. Weight in a distant band can pull a mark far out, and the centre too.", "The shares of the highest filled and the lowest empty state are means over any states that are degenerate with them. Those within 0.3 eV can differ, since a flatter band nearby can outweigh that state.", "The remaining notes are on the crystal's structure and ground state.", "Another structure of this formula, one from Alexandria in space group I4/m, lies 15 meV per atom below the crystal.", "The gap of an oxide of Zn, Cd, In or tetravalent Sn in r²SCAN is often half the real one."], "caution": "Some of these results are doubtful; see the notes after them.", "structure": {"cell": {"a": 3.281, "c": 23.119}, "sites": [["Mg", "2a", 0, 0, 0], ["Cd", "4e", 0, 0, 0.1977], ["Cd", "4e", 0, 0, 0.4029], ["O", "2b", 0, 0, 0.5], ["O", "4e", 0, 0, 0.0924], ["O", "4e", 0, 0, 0.3008]], "relaxed_in": "r²SCAN", "starting_structure": "a calculated one from the Alexandria database"}, "values": {"filled_shells": {"Cd 4d": {"electrons_per_atom": 9.9, "centre_eV": -6.97, "lower_mark_eV": -7.6, "upper_mark_eV": -5.3}, "O 2p": {"electrons_per_atom": 5.3, "centre_eV": -2.36, "lower_mark_eV": -5.7, "upper_mark_eV": -0.7}}, "shares_within_0.3_eV_of_the_valence_band_top_percent": {"O 2p": 84, "Cd 4d": 14, "the rest": 2}, "shares_within_0.3_eV_of_the_conduction_band_bottom_percent": {"O 2p": 15, "the rest": 85}, "shares_of_the_highest_filled_state_percent": {"O 2p": 85, "Cd 4d": 14, "the rest": 1}, "shares_of_the_lowest_empty_state_percent": {"O 2p": 7, "the rest": 93}}, "ground_state": {"method": "r²SCAN", "program": "our DFT code", "energy_above_hull_meV_per_atom": 60, "magnetic_order": "none"}, "notes_on_the_results": {"notes": ["The rest of the states lies in shells that aren't named, such as most elements' outer s, or in no orbital, as between the atoms. At the conduction-band bottom it is so large that the named shells are a poor description. Most metals' empty p shells aren't projected on, so their neighbours' counts and shares take in part of that weight."]}, "run_times": {"this_property": ["Our DFT code, r²SCAN single point with density of states (10 atoms, 9×9×9 k-mesh, 17×17×17 k-mesh for the density of states): 15 s on 16 vCPUs (AMD EPYC)."]}}